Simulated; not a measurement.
{"formula": "Sr2RhAu3Ga4", "space_group": "P-4m2", "property": "Bader charges", "method": {"name": "r²SCAN, with Bader's analysis of the density", "program": "our DFT code", "known_error": "In our tests on over 100 crystals, our DFT code's and VASP's mean charges of an element differed by 0.01 e in the median, and by about 0.3 e at most, in perchlorates, where our DFT code's match a calculation with all the electrons."}, "notes": ["Sites are numbered by element in the order of the structure's list, and are given only where an element's atoms differ by 0.05 e or more.", "A Bader charge is not an oxidation state: in a salt it's usually smaller, and in an alloy it also counts how the atoms share the space.", "Our own script averages the atoms' charges, and gives any maximum of the density on a bond between two like atoms of a non-metal or metalloid to those atoms.", "Electrons between the atoms, as in an electride, count as an atom's unless the density has a maximum there.", "The values leave out spin–orbit coupling."], "structure": {"cell": {"a": 4.365, "c": 10.827}, "sites": [["Sr", "2g", 0, 0.5, 0.2474], ["Rh", "1a", 0, 0, 0], ["Au", "1b", 0.5, 0.5, 0], ["Au", "2g", 0, 0.5, 0.637], ["Ga", "1c", 0.5, 0.5, 0.5], ["Ga", "1d", 0, 0, 0.5], ["Ga", "2g", 0, 0.5, 0.8789]], "relaxed_in": "r²SCAN", "starting_structure": "a calculated one from the Alexandria database"}, "values": {"mean_charges_e": {"Sr": 1.43, "Rh": -0.68, "Au": -1.15, "Ga": 0.31}, "charges_of_unlike_sites_e": {"Au1": -0.93, "Au2": -1.26}, "mean_basin_volumes_Å3": {"Sr": 18.4, "Rh": 22.1, "Au": 26.9, "Ga": 16.6}}, "ground_state": {"method": "r²SCAN", "program": "our DFT code", "energy_above_hull_meV_per_atom": 32, "magnetic_order": "none"}, "run_times": {"this_property": ["Our DFT code, r²SCAN single point with Bader charges (10 atoms, 432 k-points): 38 s on 4 vCPUs (AMD EPYC)."]}}